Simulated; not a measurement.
{"formula": "Mn3Be2Si4", "space_group": "C2/c", "property": "Bader charges", "method": {"name": "r²SCAN, with Bader's analysis of the density", "program": "our DFT code", "known_error": "In our tests on over 100 crystals, our DFT code's and VASP's mean charges of an element differed by 0.01 e in the median, and by about 0.3 e at most, in perchlorates, where our DFT code's match a calculation with all the electrons."}, "notes": ["Sites are numbered by element in the order of the structure's list, and are given only where an element's atoms differ by 0.05 e or more.", "A range is over the atoms of one site, which the magnetic order or its distortion makes unlike.", "A Bader charge is not an oxidation state: in a salt it's usually smaller, and in an alloy it also counts how the atoms share the space.", "Our own script averages the atoms' charges, and gives any maximum of the density on a bond between two like atoms of a non-metal or metalloid to those atoms.", "Electrons between the atoms, as in an electride, count as an atom's unless the density has a maximum there.", "The remaining notes are on the crystal's structure and ground state.", "r²SCAN can give a metal moments that are too large, or that the real one lacks, and can choose the wrong order."], "caution": "The crystal's structure or ground state is in some doubt; see the notes after the results.", "structure": {"cell": {"a": 11.334, "b": 7.925, "c": 4.263, "beta": 101.16}, "sites": [["Mn", "4e", 0, 0.1233, 0.25], ["Mn", "8f", 0.1644, 0.3761, 0.0834], ["Be", "8f", 0.1044, 0.1251, 0.8073], ["Si", "8f", 0.0586, 0.3672, 0.5354], ["Si", "8f", 0.2132, 0.1189, 0.3535]], "relaxed_in": "r²SCAN", "starting_structure": "a calculated one from the Alexandria database"}, "values": {"mean_charges_e": {"Mn": -0.48, "Be": 1.46, "Si": -0.37}, "charges_of_unlike_sites_e": {"Mn1": {"from": -1.0, "to": -0.87}, "Mn2": -0.25, "Si1": -0.27, "Si2": -0.47}, "mean_basin_volumes_Å3": {"Mn": 12.4, "Be": 2.4, "Si": 13.0}}, "ground_state": {"method": "r²SCAN", "program": "our DFT code", "energy_above_hull_meV_per_atom": 47, "magnetic_order": "ferrimagnetic", "kind_of_order_is_decided_in_this_method": false}, "notes_on_the_results": {"notes": ["The remaining notes are on the crystal's structure and ground state.", "The magnetic order is undecided, since the lowest states are too close to rank with confidence."]}, "run_times": {"this_property": ["Our DFT code, r²SCAN single point with Bader charges (18 atoms, 576 k-points, spin-polarised): 4.4 min on 16 vCPUs (Intel Xeon)."]}}